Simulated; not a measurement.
{"formula": "YNb2Fe2", "space_group": "I4/mmm", "property": "magnetic ground state among collinear orders", "method": {"name": "r²SCAN", "program": "dft", "known_error": "On metals of V to Ni other than oxides and halides in our tests, it told rightly whether a magnet has a net moment or is an antiferromagnet in 82 of 96, made strong magnets' net moments 14% too large on average, and gave moments to 13 of 22 that have no magnetic order. Its competing phases and elements may have used any of our builds. Put on one zero, their energies agreed within 0.13 meV per atom in nine of ten, but about one magnetic run in fifty ended in another state."}, "notes": ["The moments are spins alone, and a site's is that within a sphere whose radius is about 0.4 of its atom's shortest bond.", "r²SCAN puts the magnetic metals Cr, Fe and Co too low in energy beside many of their compounds, so one that has been made can seem unstable, most of all where that element is among its competing phases.", "Plain r²SCAN's moments in the antiferromagnetic metals that we tested were about right where the measured ones are large, but 1 to 2 μB too high where those are about 2 μB or less. Plain r²SCAN also gives moments, small or large, to many metals that have no magnetic order."], "caution": "Some of these results are doubtful; see the notes after them.", "values": {"magnetic_order": "antiferromagnetic", "kind_of_order_is_decided_in_this_method": true, "net_moment_μB_per_formula_unit": 0.0, "site_moments_μB": {"Fe": [1.49, -1.49]}, "list_of_orders": [{"order": "the ground state's order (spins opposed in all of the Fe–Fe pairs at 2.27 Å and all at 4.06 Å)", "energy_meV_per_magnetic_atom": -54}, {"order": "spins opposed in none of the Fe–Fe pairs at 2.27 Å and all at 4.06 Å (1.2 μB on Fe)", "energy_meV_per_magnetic_atom": -42}, {"order": "spins opposed in all of the Fe–Fe pairs at 2.27 Å and half at 4.06 Å", "energy_meV_per_magnetic_atom": -26}, {"order": "spins opposed in all of the Fe–Fe pairs at 2.27 Å and none at 4.06 Å (0.8 μB on Fe)", "energy_meV_per_magnetic_atom": -3.3}, {"order": "no moments", "energy_meV_per_magnetic_atom": 0}]}, "structure": {"cell": {"a": 4.256, "c": 9.992}, "sites": [["Y", "2a", 0, 0, 0], ["Nb", "4d", 0, 0.5, 0.25], ["Fe", "4e", 0, 0, 0.3864]], "relaxed_in": "r²SCAN", "starting_structure": "a calculated one from the Alexandria database"}, "ground_state": {"method": "r²SCAN", "program": "dft", "energy_above_hull_meV_per_atom": 181}, "notes_on_the_results": {"notes": ["By their coarse meshes of k-points, the list's energies can be several meV off.", "Spins are opposed in all of the Fe–Fe pairs at 2.27 Å. The spins form alternating (001) layers, 2.3 to 2.7 Å apart.", "This is the lowest state found from 21 collinear starts. The list's distances and energies, per Fe, are from rougher runs with fewer k-points, on one structure close to the final one. With the two compared states relaxed and with the full k-points, this state lies 37 meV per Fe below the state without moments. The list leaves out further states, from −0.2 up."]}}